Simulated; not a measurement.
{"material": "amorphous Hf₀.₆Zn₀.₄O₀.₉₇N₀.₄₂ on Si", "family": "amorphous insulators on silicon, germanium and other cubic channels", "design": {"channel": "Si", "host": "Hf", "guest": "Zn", "share": 0.4, "nitrogen": 0.3}, "what": "one periodic stack of amorphous Hf₀.₆Zn₀.₄O₀.₉₇N₀.₄₂ and Si(001), with two interfaces", "formula": "Hf32Zn21N26O62Si88", "method": "A stack is periodic, with two abrupt interfaces on Si(001), and has no native oxide, interlayer, hydrogen or fixed charge. The insulator has just enough extra anions to take the electrons of the faces' cut bonds. The insulator was melted and quenched between the faces by the learned potential PET-MAD, with every mass set to 25 u, under restraints that keep the channel whole, its back bonds free of anions, the anions apart and the film unpolarised. Then r²SCAN relaxed it for up to about eight steps at one k-point, with the channel's inner planes held, and lined up the two sides by the potentials at their atoms. The insulator's edges are medians over 6 cells of the glass alone, which PET-MAD quenched and r²SCAN relaxed. They are from PBE0 with 1/ε∞ of exact exchange, in one snapshot of PET-MAD's zero-point and 300 K vibrations. The channel's edges are HSE06's at r²SCAN's lattice, with the valence edge raised as spin–orbit coupling raises r²SCAN's. The code is our DFT code, but for the channel's lattice and spin–orbit shift and the glass's ε∞, which are VASP's.", "check_against_measurements": {"summary": "This method failed its check, against internal photoemission from one group on 12 channels and photoemission from seven groups on silicon. Between channels, a change in the insulator's conduction edge over the channel's valence edge was 0.68 eV off (root mean square), where 0.5 was allowed and predicting no change gives 0.70. A change of insulator was 0.69 eV off for electrons, against 0.64, and 0.87 for holes, against 0.92. Without silica, both were about twice as far off as predicting no change. Against internal photoemission, the conduction edges of insulators other than silica lay 0.5 eV too low on silicon, on average, and 0.5 eV too high on germanium. Barriers for holes were 0.7 eV too high on average, and Al₂O₃'s and HfO₂'s on silicon 0.9 to 2.3 eV too high. Nine of the alloy channels weren't compared, SiGe among them. The channel's gap, which the barrier for electrons subtracts, is unchecked, as are the density, the permittivity and the bonds.", "properties": {}}, "caveats": ["The potential feels no long-range field, and it sets where the ions near the interface end up, and so the interface's dipole. Melting eight pairs again in r²SCAN moved their mean barriers by up to 0.7 eV, and the standard errors leave that out.", "A stack has a gap if r²SCAN gives it over 0.3 eV at its one k-point. The others are averaged in, and the mean is unsound if they are the majority.", "By our own rule, a cell is partly crystallised if its cations' strongest Bragg peak is over half a perfect crystal's. Glassy ones have 0.15 to 0.4 of it, and some lie between.", "The hybrid's gaps of these glasses can miss those of real films by about 2 eV either way. Silica's is 9.9 eV against a measured 8.9 (Afanas'ev and Stesmans, 2000)."], "against_photoemission": "This very pair wasn't compared. In the check's HfO₂ on Si, the insulator's conduction edge over the channel's valence edge is 0.65 eV below the median of 3 series of measurements (whose values span 0.1 eV), and the barrier for holes is 1.12 eV above the median of 6 series of measurements (whose values span 0.6 eV). In the check's Hf₀.₇Si₀.₃O₂ on Si, the insulator's conduction edge over the channel's valence edge is 0.37 eV below the median of 2 series of measurements (whose values span 0.5 eV), and the barrier for holes is 1.20 eV above the median of 2 series of measurements (whose values span 0.6 eV). In the check's Hf₀.₉Si₀.₁O₂ on Si, the insulator's conduction edge over the channel's valence edge is 0.25 eV below one group's measured value, and the barrier for holes is 0.63 eV above one group's measured value. Nitrogen moves the valence edge, and this design may miss by another amount.", "this_stack": {"electron_barrier_ev": 1.175, "hole_barrier_ev": 1.569, "r2scan_gap_at_one_k_point_ev": 0.063}, "mean_of_all_stacks": {"electron_barrier_ev": 0.796, "hole_barrier_ev": 1.948, "percent_with_a_gap": 60.0}, "partly_crystallised": false, "strongest_bragg_peak_of_the_cations": 0.226, "mean_atom_of_the_channel_faces": {"bonds_to_insulator_anions": 2.0, "bonds_to_insulator_cations": 0.0, "bonds_along_the_face": 0.0, "share_with_under_four_bonds": 0.0}, "largest_force_left_ev_angstrom": 0.089, "quench_ps": 13.8, "structure_from_learned_potential": {"lattice_angstrom": [[10.88, 0.0, 0.0], [0.0, 10.88, 0.0], [0.0, 0.0, 31.675]], "sites_fractional": [["Si", 0.018, 0.0133, 0.4238], ["Si", 0.2244, 0.2249, 0.433], ["Si", 0.9798, 0.4913, 0.4337], ["Si", 0.2603, 0.768, 0.4297], ["Si", 0.4594, 0.9895, 0.4299], ["Si", 0.7749, 0.2788, 0.4304], ["Si", 0.529, 0.5165, 0.4377], ["Si", 0.7108, 0.736, 0.4296], ["Si", 0.123, 0.379, 0.391], ["Si", 0.3668, 0.1324, 0.3857], ["Si", 0.1257, 0.8713, 0.3828], ["Si", 0.376, 0.6169, 0.3927], ["Si", 0.6272, 0.3806, 0.3881], ["Si", 0.8691, 0.1263, 0.3872], ["Si", 0.6071, 0.877, 0.3864], ["Si", 0.8701, 0.6318, 0.3896], ["Si", 0.0, 0.2519, 0.3452], ["Si", 0.251, 0.0012, 0.3422], ["Si", 0.9954, 0.7472, 0.3435], ["Si", 0.2504, 0.4982, 0.3465], ["Si", 0.5013, 0.2535, 0.345], ["Si", 0.7447, 0.9976, 0.345], ["Si", 0.4919, 0.7444, 0.3444], ["Si", 0.7512, 0.5038, 0.3444], ["Si", 0.125, 0.125, 0.3005], ["Si", 0.375, 0.375, 0.3005], ["Si", 0.125, 0.625, 0.3005], ["Si", 0.375, 0.875, 0.3005], ["Si", 0.625, 0.125, 0.3005], ["Si", 0.875, 0.375, 0.3005], ["Si", 0.625, 0.625, 0.3005], ["Si", 0.875, 0.875, 0.3005], ["Si", 0.0, 0.0, 0.2576], ["Si", 0.25, 0.25, 0.2576], ["Si", 0.0, 0.5, 0.2576], ["Si", 0.25, 0.75, 0.2576], ["Si", 0.5, 0.0, 0.2576], ["Si", 0.75, 0.25, 0.2576], ["Si", 0.5, 0.5, 0.2576], ["Si", 0.75, 0.75, 0.2576], ["Si", 0.125, 0.375, 0.2147], ["Si", 0.375, 0.125, 0.2147], ["Si", 0.125, 0.875, 0.2147], ["Si", 0.375, 0.625, 0.2147], ["Si", 0.625, 0.375, 0.2147], ["Si", 0.875, 0.125, 0.2147], ["Si", 0.625, 0.875, 0.2147], ["Si", 0.875, 0.625, 0.2147], ["Si", 0.0, 0.25, 0.1717], ["Si", 0.25, 0.0, 0.1717], ["Si", 0.0, 0.75, 0.1717], ["Si", 0.25, 0.5, 0.1717], ["Si", 0.5, 0.25, 0.1717], ["Si", 0.75, 0.0, 0.1717], ["Si", 0.5, 0.75, 0.1717], ["Si", 0.75, 0.5, 0.1717], ["Si", 0.125, 0.125, 0.1288], ["Si", 0.375, 0.375, 0.1288], ["Si", 0.125, 0.625, 0.1288], ["Si", 0.375, 0.875, 0.1288], ["Si", 0.625, 0.125, 0.1288], ["Si", 0.875, 0.375, 0.1288], ["Si", 0.625, 0.625, 0.1288], ["Si", 0.875, 0.875, 0.1288], ["Si", 0.0019, 0.9972, 0.0837], ["Si", 0.2502, 0.2546, 0.0828], ["Si", 0.0032, 0.5005, 0.0857], ["Si", 0.2485, 0.7493, 0.0872], ["Si", 0.4927, 0.0071, 0.0858], ["Si", 0.7535, 0.2451, 0.0853], ["Si", 0.4985, 0.4996, 0.0858], ["Si", 0.7551, 0.7491, 0.0858], ["Si", 0.1333, 0.3898, 0.0397], ["Si", 0.371, 0.1294, 0.0375], ["Si", 0.1288, 0.8676, 0.0419], ["Si", 0.3741, 0.6291, 0.0446], ["Si", 0.6247, 0.372, 0.0443], ["Si", 0.8792, 0.1224, 0.0392], ["Si", 0.6236, 0.8778, 0.0481], ["Si", 0.8836, 0.6268, 0.0421], ["Si", 0.9837, 0.2816, 0.0007], ["Si", 0.2748, 0.966, 0.9975], ["Si", 0.0249, 0.7271, 0.9945], ["Si", 0.2456, 0.5382, 0.9932], ["Si", 0.5287, 0.2344, 0.9961], ["Si", 0.7183, 0.0149, 0.001], ["Si", 0.4865, 0.7701, 0.0044], ["Si", 0.7688, 0.4813, 0.0041], ["N", 0.1998, 0.9749, 0.9511], ["N", 0.0349, 0.2484, 0.9521], ["Zn", 0.6011, 0.5791, 0.6385], ["N", 0.3193, 0.4992, 0.9466], ["Hf", 0.0788, 0.0472, 0.5826], ["N", 0.007, 0.79, 0.5427], ["O", 0.7411, 0.0122, 0.8804], ["Hf", 0.8636, 0.8846, 0.5138], ["O", 0.4508, 0.9923, 0.8093], ["O", 0.5493, 0.6611, 0.5877], ["O", 0.4963, 0.6005, 0.7814], ["O", 0.866, 0.7341, 0.7621], ["Hf", 0.4198, 0.7895, 0.5765], ["O", 0.1962, 0.6601, 0.6903], ["O", 0.432, 0.9742, 0.5752], ["Hf", 0.0928, 0.4049, 0.5941], ["Hf", 0.8586, 0.9331, 0.7627], ["O", 0.727, 0.2924, 0.6543], ["Zn", 0.209, 0.752, 0.8274], ["O", 0.6388, 0.0716, 0.6349], ["Zn", 0.4034, 0.0722, 0.7591], ["Hf", 0.3357, 0.9826, 0.6601], ["Hf", 0.9037, 0.0803, 0.846], ["N", 0.5487, 0.1607, 0.7331], ["O", 0.3723, 0.3703, 0.8295], ["Zn", 0.4806, 0.5229, 0.7278], ["Hf", 0.593, 0.0459, 0.8421], ["O", 0.4826, 0.448, 0.4833], ["Hf", 0.2043, 0.2727, 0.8269], ["Hf", 0.9599, 0.9311, 0.6637], ["Zn", 0.3402, 0.0083, 0.8625], ["Hf", 0.1197, 0.0734, 0.7427], ["Zn", 0.8581, 0.4338, 0.5061], ["O", 0.2011, 0.7393, 0.4772], ["O", 0.4985, 0.9689, 0.89], ["O", 0.455, 0.2422, 0.5542], ["O", 0.4907, 0.921, 0.6818], ["O", 0.806, 0.7132, 0.8779], ["O", 0.4957, 0.7664, 0.5177], ["Zn", 0.5859, 0.9115, 0.5], ["Hf", 0.4392, 0.3048, 0.8888], ["Zn", 0.5154, 0.9727, 0.9476], ["N", 0.6354, 0.5704, 0.6985], ["Hf", 0.6285, 0.6316, 0.5263], ["Zn", 0.4358, 0.2766, 0.7035], ["Hf", 0.9863, 0.3286, 0.8985], ["O", 0.7417, 0.0739, 0.8004], ["N", 0.9773, 0.7353, 0.6591], ["N", 0.8274, 0.3124, 0.7371], ["Zn", 0.0806, 0.0923, 0.9396], ["Hf", 0.3781, 0.0863, 0.5281], ["O", 0.9315, 0.4013, 0.5594], ["Hf", 0.1663, 0.5599, 0.9068], ["Hf", 0.0466, 0.7146, 0.7265], ["O", 0.8652, 0.3725, 0.9916], ["Hf", 0.9274, 0.6962, 0.827], ["N", 0.6973, 0.4566, 0.5357], ["N", 0.275, 0.2502, 0.4831], ["O", 0.6924, 0.8816, 0.7355], ["O", 0.9435, 0.3805, 0.6401], ["N", 0.4089, 0.8933, 0.9867], ["O", 0.156, 0.3999, 0.8764], ["N", 0.1321, 0.224, 0.5857], ["O", 0.8321, 0.2339, 0.8831], ["Hf", 0.7757, 0.3885, 0.5974], ["Zn", 0.2101, 0.2376, 0.6539], ["N", 0.9482, 0.7781, 0.951], ["N", 0.6316, 0.6231, 0.4562], ["O", 0.7255, 0.9183, 0.961], ["O", 0.0675, 0.7007, 0.8737], ["N", 0.6993, 0.2236, 0.5701], ["Zn", 0.7157, 0.417, 0.7048], ["O", 0.1169, 0.1181, 0.4389], ["Hf", 0.9017, 0.225, 0.6799], ["N", 0.9771, 0.9853, 0.8986], ["O", 0.8931, 0.8875, 0.8244], ["O", 0.3567, 0.8796, 0.4378], ["Zn", 0.154, 0.2133, 0.5243], ["O", 0.0471, 0.2031, 0.8528], ["Hf", 0.4321, 0.5413, 0.834], ["O", 0.895, 0.5181, 0.8166], ["N", 0.0212, 0.9059, 0.7261], ["O", 0.2468, 0.1439, 0.7841], ["Zn", 0.6993, 0.7055, 0.7298], ["Hf", 0.513, 0.5224, 0.9454], ["Hf", 0.8279, 0.8706, 0.9119], ["O", 0.0574, 0.6057, 0.5937], ["O", 0.9748, 0.0817, 0.7842], ["N", 0.5248, 0.4854, 0.8854], ["O", 0.3437, 0.8002, 0.636], ["O", 0.7062, 0.9542, 0.5411], ["O", 0.5708, 0.4113, 0.6142], ["Hf", 0.6286, 0.0205, 0.697], ["Zn", 0.132, 0.8929, 0.504], ["O", 0.0193, 0.5546, 0.4797], ["Zn", 0.8531, 0.6164, 0.9286], ["O", 0.0947, 0.6956, 0.7876], ["O", 0.8292, 0.881, 0.6162], ["O", 0.7151, 0.5271, 0.9582], ["O", 0.5344, 0.6967, 0.9625], ["Hf", 0.1204, 0.6397, 0.5275], ["N", 0.8812, 0.3788, 0.4495], ["O", 0.745, 0.8375, 0.4665], ["O", 0.1998, 0.4714, 0.5422], ["O", 0.7922, 0.5731, 0.6175], ["O", 0.2533, 0.7183, 0.567], ["O", 0.9803, 0.5032, 0.9161], ["O", 0.2943, 0.6295, 0.8605], ["N", 0.1329, 0.9316, 0.6331], ["O", 0.6988, 0.2285, 0.4713], ["O", 0.779, 0.7194, 0.5413], ["O", 0.4975, 0.3188, 0.9531], ["Hf", 0.5425, 0.2338, 0.6159], ["O", 0.1154, 0.3664, 0.7823], ["O", 0.9748, 0.5384, 0.7211], ["O", 0.2782, 0.9948, 0.7187], ["O", 0.2028, 0.4212, 0.6447], ["O", 0.3083, 0.182, 0.8763], ["O", 0.9215, 0.0994, 0.6275], ["O", 0.9232, 0.039, 0.547], ["O", 0.983, 0.9373, 0.4668], ["Hf", 0.8925, 0.7182, 0.5948], ["Zn", 0.3234, 0.4046, 0.5064], ["Hf", 0.1094, 0.8626, 0.9106], ["N", 0.1409, 0.6404, 0.9714], ["N", 0.6261, 0.1242, 0.9733], ["Hf", 0.9536, 0.4233, 0.7682], ["Hf", 0.769, 0.055, 0.5885], ["Zn", 0.7037, 0.2066, 0.7599], ["Zn", 0.7078, 0.1713, 0.9195], ["Zn", 0.9266, 0.5514, 0.6629], ["O", 0.2102, 0.8981, 0.8584], ["N", 0.4886, 0.0438, 0.4792], ["O", 0.8277, 0.0517, 0.7021], ["N", 0.08, 0.1856, 0.6946], ["Hf", 0.6106, 0.3002, 0.5195], ["N", 0.3833, 0.1756, 0.6514], ["Hf", 0.1682, 0.7372, 0.6309], ["O", 0.578, 0.2105, 0.8687], ["N", 0.1989, 0.0276, 0.5323], ["Zn", 0.2843, 0.494, 0.6912]]}, "structure_after_r2scan": {"lattice_angstrom": [[10.88, 0.0, 0.0], [0.0, 10.88, 0.0], [0.0, 0.0, 31.675]], "sites_fractional": [["Si", 0.0193, 0.0124, 0.4235], ["Si", 0.2256, 0.2232, 0.433], ["Si", 0.9811, 0.4899, 0.4331], ["Si", 0.2624, 0.7672, 0.429], ["Si", 0.4609, 0.9882, 0.43], ["Si", 0.776, 0.2767, 0.4296], ["Si", 0.5312, 0.5155, 0.4377], ["Si", 0.7123, 0.7353, 0.4295], ["Si", 0.1253, 0.3777, 0.3903], ["Si", 0.3686, 0.1317, 0.3853], ["Si", 0.1262, 0.8703, 0.3825], ["Si", 0.377, 0.6155, 0.3922], ["Si", 0.6271, 0.3793, 0.3878], ["Si", 0.87, 0.1247, 0.3867], ["Si", 0.6089, 0.8777, 0.386], ["Si", 0.8711, 0.6322, 0.3892], ["Si", 0.0005, 0.2513, 0.3452], ["Si", 0.2513, 0.0005, 0.3425], ["Si", 0.9959, 0.747, 0.3432], ["Si", 0.2509, 0.4982, 0.3459], ["Si", 0.5018, 0.2534, 0.3446], ["Si", 0.7454, 0.9973, 0.3445], ["Si", 0.493, 0.7443, 0.3447], ["Si", 0.7513, 0.5035, 0.3447], ["Si", 0.125, 0.125, 0.3005], ["Si", 0.375, 0.375, 0.3005], ["Si", 0.125, 0.625, 0.3005], ["Si", 0.375, 0.875, 0.3005], ["Si", 0.625, 0.125, 0.3005], ["Si", 0.875, 0.375, 0.3005], ["Si", 0.625, 0.625, 0.3005], ["Si", 0.875, 0.875, 0.3005], ["Si", 0.0, 0.0, 0.2576], ["Si", 0.25, 0.25, 0.2576], ["Si", 0.0, 0.5, 0.2576], ["Si", 0.25, 0.75, 0.2576], ["Si", 0.5, 0.0, 0.2576], ["Si", 0.75, 0.25, 0.2576], ["Si", 0.5, 0.5, 0.2576], ["Si", 0.75, 0.75, 0.2576], ["Si", 0.125, 0.375, 0.2147], ["Si", 0.375, 0.125, 0.2147], ["Si", 0.125, 0.875, 0.2147], ["Si", 0.375, 0.625, 0.2147], ["Si", 0.625, 0.375, 0.2147], ["Si", 0.875, 0.125, 0.2147], ["Si", 0.625, 0.875, 0.2147], ["Si", 0.875, 0.625, 0.2147], ["Si", 0.0, 0.25, 0.1717], ["Si", 0.25, 0.0, 0.1717], ["Si", 0.0, 0.75, 0.1717], ["Si", 0.25, 0.5, 0.1717], ["Si", 0.5, 0.25, 0.1717], ["Si", 0.75, 0.0, 0.1717], ["Si", 0.5, 0.75, 0.1717], ["Si", 0.75, 0.5, 0.1717], ["Si", 0.125, 0.125, 0.1288], ["Si", 0.375, 0.375, 0.1288], ["Si", 0.125, 0.625, 0.1288], ["Si", 0.375, 0.875, 0.1288], ["Si", 0.625, 0.125, 0.1288], ["Si", 0.875, 0.375, 0.1288], ["Si", 0.625, 0.625, 0.1288], ["Si", 0.875, 0.875, 0.1288], ["Si", 0.004, 0.9945, 0.0841], ["Si", 0.2525, 0.2527, 0.0829], ["Si", 0.0053, 0.4981, 0.0857], ["Si", 0.2498, 0.7484, 0.0874], ["Si", 0.495, 0.0043, 0.0858], ["Si", 0.7549, 0.2433, 0.0855], ["Si", 0.5011, 0.4968, 0.086], ["Si", 0.7572, 0.7471, 0.086], ["Si", 0.1363, 0.3875, 0.0395], ["Si", 0.3742, 0.1262, 0.0373], ["Si", 0.1289, 0.8645, 0.0415], ["Si", 0.3764, 0.6263, 0.0456], ["Si", 0.6259, 0.369, 0.0437], ["Si", 0.8806, 0.1192, 0.0399], ["Si", 0.6263, 0.875, 0.0481], ["Si", 0.8846, 0.6241, 0.0421], ["Si", 0.9872, 0.2755, 0.0018], ["Si", 0.2792, 0.9614, 0.9981], ["Si", 0.0276, 0.7207, 0.9947], ["Si", 0.2499, 0.5361, 0.9939], ["Si", 0.5324, 0.2297, 0.9955], ["Si", 0.7218, 0.0118, 0.0013], ["Si", 0.4915, 0.7643, 0.0049], ["Si", 0.7728, 0.4758, 0.004], ["N", 0.2034, 0.9658, 0.9519], ["N", 0.0372, 0.2374, 0.9532], ["Zn", 0.6057, 0.5739, 0.6378], ["N", 0.3253, 0.4967, 0.9481], ["Hf", 0.082, 0.0448, 0.5818], ["N", 0.0104, 0.7864, 0.5419], ["O", 0.7491, 0.0039, 0.8796], ["Hf", 0.8659, 0.8821, 0.5136], ["O", 0.4593, 0.9847, 0.8082], ["O", 0.5527, 0.6574, 0.587], ["O", 0.517, 0.5901, 0.7815], ["O", 0.8716, 0.7275, 0.7611], ["Hf", 0.4236, 0.787, 0.5755], ["O", 0.2039, 0.656, 0.689], ["O", 0.4281, 0.973, 0.5757], ["Hf", 0.0994, 0.4005, 0.5929], ["Hf", 0.8639, 0.9267, 0.7617], ["O", 0.734, 0.2876, 0.6529], ["Zn", 0.2123, 0.7396, 0.8281], ["O", 0.6424, 0.0684, 0.6337], ["Zn", 0.41, 0.0658, 0.7581], ["Hf", 0.3413, 0.9775, 0.6584], ["Hf", 0.9129, 0.0709, 0.8456], ["N", 0.5554, 0.1552, 0.7317], ["O", 0.3794, 0.363, 0.8287], ["Zn", 0.4887, 0.5181, 0.7278], ["Hf", 0.6009, 0.037, 0.8419], ["O", 0.4861, 0.4475, 0.483], ["Hf", 0.2121, 0.2624, 0.8269], ["Hf", 0.9663, 0.9257, 0.6628], ["Zn", 0.3491, 0.9959, 0.8615], ["Hf", 0.1256, 0.0672, 0.7415], ["Zn", 0.8619, 0.4278, 0.5058], ["O", 0.2043, 0.7362, 0.4761], ["O", 0.5082, 0.958, 0.8896], ["O", 0.4572, 0.2413, 0.5534], ["O", 0.4963, 0.9175, 0.6805], ["O", 0.8123, 0.7052, 0.8771], ["O", 0.4989, 0.7635, 0.5169], ["Zn", 0.5896, 0.9094, 0.4992], ["Hf", 0.4463, 0.296, 0.8877], ["Zn", 0.5225, 0.9642, 0.9476], ["N", 0.6411, 0.5645, 0.6976], ["Hf", 0.6313, 0.6275, 0.5267], ["Zn", 0.4438, 0.2688, 0.7019], ["Hf", 0.9959, 0.3166, 0.8989], ["O", 0.7483, 0.0659, 0.7992], ["N", 0.9843, 0.7316, 0.6579], ["N", 0.834, 0.3073, 0.736], ["Zn", 0.0807, 0.0803, 0.9396], ["Hf", 0.3772, 0.0857, 0.5277], ["O", 0.9376, 0.3885, 0.5584], ["Hf", 0.1742, 0.5483, 0.9066], ["Hf", 0.0544, 0.7085, 0.7257], ["O", 0.8709, 0.3682, 0.9921], ["Hf", 0.9323, 0.6896, 0.8266], ["N", 0.701, 0.4524, 0.5352], ["N", 0.2774, 0.2471, 0.4829], ["O", 0.6995, 0.8748, 0.7332], ["O", 0.9506, 0.3762, 0.6393], ["N", 0.4141, 0.8889, 0.988], ["O", 0.1686, 0.3857, 0.8782], ["N", 0.1422, 0.2194, 0.5857], ["O", 0.8414, 0.2243, 0.8822], ["Hf", 0.7817, 0.3839, 0.5967], ["Zn", 0.2158, 0.2339, 0.6518], ["N", 0.952, 0.7682, 0.9505], ["N", 0.634, 0.6219, 0.455], ["O", 0.7347, 0.9153, 0.9617], ["O", 0.0728, 0.6896, 0.8732], ["N", 0.7021, 0.2202, 0.5687], ["Zn", 0.7217, 0.4102, 0.7028], ["O", 0.1165, 0.1188, 0.4382], ["Hf", 0.909, 0.2205, 0.6787], ["N", 0.9833, 0.9727, 0.8979], ["O", 0.9005, 0.8801, 0.8229], ["O", 0.3594, 0.878, 0.4367], ["Zn", 0.1512, 0.2104, 0.5229], ["O", 0.0583, 0.1896, 0.8537], ["Hf", 0.4418, 0.5329, 0.8333], ["O", 0.8978, 0.513, 0.815], ["N", 0.0266, 0.9, 0.7249], ["O", 0.2536, 0.1367, 0.7828], ["Zn", 0.7058, 0.6962, 0.7308], ["Hf", 0.5187, 0.5152, 0.9453], ["Hf", 0.832, 0.8618, 0.9118], ["O", 0.0605, 0.601, 0.5921], ["O", 0.9817, 0.0753, 0.7831], ["N", 0.5307, 0.4772, 0.8852], ["O", 0.349, 0.7944, 0.635], ["O", 0.7082, 0.9505, 0.5412], ["O", 0.5758, 0.4068, 0.6138], ["Hf", 0.6354, 0.0149, 0.6956], ["Zn", 0.132, 0.8889, 0.5033], ["O", 0.0226, 0.5514, 0.4787], ["Zn", 0.8628, 0.6072, 0.9283], ["O", 0.1007, 0.6894, 0.7866], ["O", 0.8336, 0.8764, 0.6151], ["O", 0.7206, 0.5198, 0.9578], ["O", 0.5403, 0.6898, 0.9636], ["Hf", 0.1247, 0.6368, 0.5264], ["N", 0.8815, 0.3783, 0.4477], ["O", 0.7467, 0.8376, 0.4658], ["O", 0.2036, 0.4691, 0.5413], ["O", 0.7969, 0.5684, 0.6167], ["O", 0.2585, 0.7155, 0.5654], ["O", 0.9895, 0.4917, 0.916], ["O", 0.2998, 0.6148, 0.8595], ["N", 0.1393, 0.9264, 0.6317], ["O", 0.7014, 0.225, 0.4704], ["O", 0.7821, 0.7148, 0.5403], ["O", 0.4989, 0.3115, 0.9522], ["Hf", 0.5463, 0.2301, 0.6141], ["O", 0.1179, 0.3581, 0.784], ["O", 0.9837, 0.5318, 0.7199], ["O", 0.2839, 0.9886, 0.7169], ["O", 0.2085, 0.4193, 0.6437], ["O", 0.3194, 0.1703, 0.8746], ["O", 0.9275, 0.0953, 0.6261], ["O", 0.9266, 0.0363, 0.5459], ["O", 0.9828, 0.9356, 0.4659], ["Hf", 0.8964, 0.7137, 0.5938], ["Zn", 0.3266, 0.4017, 0.5055], ["Hf", 0.1151, 0.8504, 0.9118], ["N", 0.1451, 0.6369, 0.9721], ["N", 0.6308, 0.12, 0.9732], ["Hf", 0.9591, 0.4188, 0.7674], ["Hf", 0.7734, 0.0526, 0.5877], ["Zn", 0.7111, 0.2007, 0.7595], ["Zn", 0.7147, 0.1636, 0.9185], ["Zn", 0.9342, 0.5478, 0.6618], ["O", 0.2216, 0.8831, 0.8605], ["N", 0.489, 0.0417, 0.4794], ["O", 0.8332, 0.0474, 0.7005], ["N", 0.0867, 0.1792, 0.6932], ["Hf", 0.6128, 0.297, 0.5185], ["N", 0.389, 0.1723, 0.6507], ["Hf", 0.1738, 0.7318, 0.6295], ["O", 0.5861, 0.2024, 0.8681], ["N", 0.1988, 0.0257, 0.5303], ["Zn", 0.2931, 0.4915, 0.6897]]}, "definitions": "The barrier for holes is the channel's valence edge less the insulator's, and that for electrons is the insulator's conduction edge less the channel's. By our own rule, the glass's valence edge passes over one filled level for every 20 anions, which in oxides usually puts it 0.2 to 0.7 eV under the highest, and with nitrogen can put it further. Its conduction edge passes over up to as many empty levels that are spread over fewer than ten atoms.", "run_times": ["r²SCAN and HSE06 on the channel's crystal in our DFT code (8 atoms): 26 s on 16 vCPUs (Intel Xeon).", "melt, quench and vibrations of the glass with PET-MAD, 6 runs (115 atoms): 2,425 to 2,630 s each on 4 vCPUs (AMD EPYC).", "r²SCAN relaxation of the glass in our DFT code, 6 runs (115 atoms): 299 to 652 s each on 16 vCPUs (AMD EPYC, Intel Xeon).", "levels of the glass in our DFT code, once with HSE06 and twice with dielectric-dependent PBE0, 6 runs (115 atoms): 598 to 2,088 s each on 16 vCPUs (AMD EPYC, Intel Xeon).", "melt and quench of the insulator on the channel with PET-MAD, 10 runs (229 atoms): 528 to 1,390 s each on 16 vCPUs (AMD EPYC, Intel Xeon).", "r²SCAN relaxation of the stack in our DFT code, 10 runs (229 atoms): 184 to 527 s each on 16 vCPUs (AMD EPYC, Intel Xeon)."]}